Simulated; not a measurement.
{"formula": "Pd8Al21", "space_group": "I4_1/a", "property": "vacancy", "of": {"defect": "Pd vacancy", "site": ["Pd", "16f", 0.0999, 0.4635, 0.6688], "charge": 0}, "method": {"name": "r²SCAN supercell, relaxed in a fixed cell", "program": "dft", "known_error": "In 25 pure metals the vacancy's energy was 0.3 eV from the measured one on average and up to 1.1 eV off; no alloy or metallic compound was checked, and of magnetic compounds only two oxides, whose O vacancies were 0.3 and 0.9 eV too high."}, "notes": ["It is in a supercell of 58 atoms that repeats every 10.6 Å.", "In the compound the chemical potential of Pd is at most its element's, and wherever it is lower, the vacancy costs less by as much.", "An element's sites are numbered in the order in which the structure lists them."], "values": {"formation_energy_with_its_atom_put_in_its_element_eV": 3.0, "the_same_with_no_atom_moved_eV": 3.32, "element_as": "fcc Pd (space group Fm-3m, ferromagnetic in r²SCAN, unlike the real metal; the moments lower that metal by about 10 meV per Pd atom)", "change_of_net_moment_muB": 0.0}, "structure": {"origin_choice": 2, "cell": {"a": 12.979, "c": 10.684}, "sites": [["Pd", "16f", 0.0933, 0.1195, 0.9694], ["Pd", "16f", 0.0999, 0.4635, 0.6688], ["Al", "4a", 0, 0.25, 0.125], ["Al", "16f", 0.0088, 0.4679, 0.145], ["Al", "16f", 0.054, 0.1608, 0.7249], ["Al", "16f", 0.0711, 0.1565, 0.3524], ["Al", "16f", 0.0865, 0.498, 0.4267], ["Al", "16f", 0.2105, 0.032, 0.1493]], "relaxed_in": "r²SCAN", "starting_structure": "a calculated one from the Materials Project"}, "ground_state": {"method": "r²SCAN", "program": "dft", "energy_above_hull_meV_per_atom": 0, "magnetic_order": "none"}, "notes_on_the_results": {"notes": ["Of the sites that DFT relaxed, the cheapest is Pd2.", "Relaxing moves the nearest atoms: 9 Al by between 0.27 Å inwards and 0.08 Å outwards.", "A learned potential (PET-OMat) gave DFT its first guesses, and found no other low minimum by pushing the atoms around this vacancy. From the undistorted crystal, DFT reached the same energy. Also relaxed: Pd1, 0.30 eV higher (its largest move is Al's 0.26 Å). That comparison is only on the relaxation's coarser k-points."]}, "run_times": {"this_property": ["The learned potential PET-OMat, relaxations of a supercell with a vacancy (57 atoms, 2 defect positions): 39 s on 16 vCPUs (AMD EPYC).", "r²SCAN relaxation in a fixed cell, 4 runs (3×3×3 k-mesh): from 50 s (58 atoms, 4 steps) to 88 s (57 atoms, 5 steps) on 16 vCPUs (Intel Xeon), summing to 4.5 min.", "r²SCAN single point, 9 runs (57 atoms): from 40 s (3×3×3 k-mesh) to 4.0 min (3×3×3 k-mesh, spin-polarised) on 16 vCPUs (Intel Xeon), summing to 19 min.", "r²SCAN single point (58 atoms, 192 k-points): 29 s on 16 vCPUs (AMD EPYC).", "r²SCAN single point (58 atoms, 3×3×3 k-mesh): 18 s on 4 vCPUs (AMD EPYC 9R45).", "Together these used 6.6 vCPU-hours.", "Its runs, timed or not, include those on the perfect crystal, but not any shared ones behind its element's energy."]}}